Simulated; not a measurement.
{"formula": "Zr2Mn2C3", "space_group": "C2/m", "property": "magnetic ground state among collinear orders", "method": {"name": "r²SCAN", "program": "dft", "known_error": "On metals of V to Ni other than oxides and halides in our tests, it told rightly whether a magnet has a net moment or is an antiferromagnet in 82 of 96, made strong magnets' net moments 14% too large on average, and gave moments to 13 of 22 that have no magnetic order. Its competing phases and elements may have used any of our builds. Put on one zero, their energies agreed within 0.13 meV per atom in nine of ten, but about one magnetic run in fifty ended in another state."}, "notes": ["The moments are spins alone, and a site's is that within a sphere whose radius is about 0.4 of its atom's shortest bond.", "A label such as C1 counts that element's sites, in the structure's order.", "Plain r²SCAN's moments in the antiferromagnetic metals that we tested were about right where the measured ones are large, but 1 to 2 μB too high where those are about 2 μB or less. Plain r²SCAN also gives moments, small or large, to many metals that have no magnetic order."], "caution": "Some of these results are doubtful; see the notes after them.", "values": {"magnetic_order": "antiferromagnetic", "kind_of_order_is_decided_in_this_method": true, "net_moment_μB_per_formula_unit": 0.0, "site_moments_μB": {"Zr": [0.06, -0.06], "Mn": [1.99, -1.99], "C1": [0.04, -0.04], "C2": [0.05, -0.05]}, "list_of_orders": [{"order": "parallel spins", "energy_meV_per_magnetic_atom": 0}, {"order": "the ground state's order (spins opposed in all of the Mn–Mn pairs at 2.75 Å, none at 3.95 Å and none at 3.97 Å)", "energy_meV_per_magnetic_atom": 2.3}, {"order": "spins opposed in none of the Mn–Mn pairs at 2.75 Å, all at 3.95 Å and all at 3.97 Å", "energy_meV_per_magnetic_atom": 6.7}, {"order": "spins opposed in all of the Mn–Mn pairs at 2.75 Å, none at 3.95 Å and all at 3.97 Å", "energy_meV_per_magnetic_atom": 17.3}]}, "structure": {"cell": {"a": 10.512, "b": 3.188, "c": 5.296, "beta": 108.49}, "sites": [["Zr", "4i", 0.3864, 0, 0.6907], ["Mn", "4i", 0.1536, 0, 0.8669], ["C", "2a", 0, 0, 0], ["C", "4i", 0.2703, 0, 0.2485]], "relaxed_in": "r²SCAN", "starting_structure": "a calculated one from the Open Quantum Materials Database"}, "ground_state": {"method": "r²SCAN", "program": "dft", "energy_above_hull_meV_per_atom": 156}, "notes_on_the_results": {"notes": ["By their coarse meshes of k-points, the list's energies can be several meV off.", "Spins are opposed in all of the Mn–Mn pairs at 2.61 Å and in none at 3.19 Å. The spins form alternating (101) layers, 2.0 Å apart.", "This is the lowest state found from 20 collinear starts. The list's distances and energies, per Mn, are from rougher runs with fewer k-points, on the structure relaxed from parallel spins. With the two compared states relaxed and with the full k-points, this state lies 42 meV per Mn below parallel spins. The list leaves out further states, from +19.5 up.", "By our own fit to the orders' energies, the couplings compete. So a non-collinear order, which this search leaves out, may be lower.", "This order ends lower than in the list, after a relaxation that strains the crystal by up to 1.8% and shifts atoms by up to 0.09 Å."]}}